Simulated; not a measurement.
{"formula": "BaSrTcO4", "space_group": "I4mm", "property": "orbital make-up of the electronic states", "method": {"name": "r²SCAN, with Löwdin's projections of the states", "program": "our DFT code", "known_error": "In our tests on 61 crystals, our DFT code and VASP agreed within 0.05 eV on a centre and 1 point on a share nine times in ten, but another choice of orbitals often changes a share by 10 to 60% of itself, and typically moves a centre by 0.1 eV, or by 0.3 for an early metal's d and 0.7 for a metal's p."}, "notes": ["Our DFT code projects the states on free atoms' orbitals, made orthogonal by Löwdin's method, and our own script averages over energy, so counts and shares are approximate.", "A shell's centre is the mean energy of the middle 80% of its filled states, over all its element's atoms, and its marks are the means around their 10% and 90% points. Its count includes its share of the bonds, so a formally empty shell has one too.", "What a shell has below the lowest energy that is counted, as in the 2s bands of N, O and F, is left out, so its count can be short.", "Energies are from the valence-band top, and states are counted down to −12 eV, or −17 for Ba 5p. A shell may have gaps between its marks, so its centre is a mean and needn't be a level. Weight in a distant band can pull a mark far out, and the centre too.", "The shares of the highest filled and the lowest empty state are means over any states that are degenerate with them. Those within 0.3 eV can differ, since a flatter band nearby can outweigh that state.", "The rest of the states lies in shells that aren't named, such as most elements' outer s, or in no orbital, as between the atoms. Most metals' empty p shells aren't projected on, so their neighbours' counts and shares take in part of that weight.", "The empty d shells of Ba and Sr are projected on for the shares, and not for the counts.", "The d shells of Ba and Sr are wide enough to take in part of the neighbours' states, so their weight in the filled states can be too high.", "These states are calculated without spin–orbit coupling, which would split Ba 5p.", "The remaining notes are on the crystal's structure and ground state.", "r²SCAN can choose the wrong magnetic order, or give one to a crystal that really has none."], "caution": "The crystal's structure or ground state is in some doubt; see the notes after the results.", "values": {"filled_shells": {"Ba 5p": {"electrons_per_atom": 5.9, "centre_eV": -11.87, "lower_mark_eV": -12.2, "upper_mark_eV": -10.3}, "Tc 4d": {"electrons_per_atom": 4.8, "centre_eV": -3.62, "lower_mark_eV": -6.7, "upper_mark_eV": -0.4}, "O 2p": {"electrons_per_atom": 5.1, "centre_eV": -3.53, "lower_mark_eV": -6.1, "upper_mark_eV": -1.7}}, "shares_within_0.3_eV_of_the_valence_band_top_percent": {"Tc 4d": 55, "O 2p": 42, "Sr 4d": 1, "Ba 5d": 1, "the rest": 1}, "shares_within_0.3_eV_of_the_conduction_band_bottom_percent": {"Tc 4d": 72, "O 2p": 18, "Ba 5d": 4, "Sr 4d": 4, "the rest": 3}, "shares_of_the_highest_filled_state_percent": {"Tc 4d": 56, "O 2p": 42, "Sr 4d": 1, "Ba 5d": 1, "the rest": 1}, "shares_of_the_lowest_empty_state_percent": {"Tc 4d": 65, "O 2p": 14, "Ba 5d": 10, "Sr 4d": 9, "the rest": 1}}, "structure": {"cell": {"a": 3.978, "c": 13.055}, "sites": [["Ba", "2a", 0, 0, 0], ["Sr", "2a", 0, 0, 0.2912], ["Tc", "2a", 0, 0, 0.6494], ["O", "2a", 0, 0, 0.4892], ["O", "2a", 0, 0, 0.8042], ["O", "4b", 0, 0.5, 0.153]], "relaxed_in": "r²SCAN", "starting_structure": "a calculated one from the Alexandria database"}, "ground_state": {"method": "r²SCAN", "program": "our DFT code", "energy_above_hull_meV_per_atom": 13, "magnetic_order": "antiferromagnetic"}, "notes_on_the_results": {"notes": ["The highest energy at which Ba 5p holds most of the states is −11.60 eV, and the next band begins 4.00 eV above that.", "The remaining notes are on the crystal's structure and ground state.", "Without a U, the gap in r²SCAN of a compound with moments on an open d shell can be several times too narrow."]}, "run_times": {"this_property": ["Our DFT code, r²SCAN single point with density of states, 2 runs (14 atoms, 5×5×5 k-mesh, 1,210-point k-mesh for the density of states, spin-polarised): 1.9 to 2.1 min each on 16 vCPUs (Intel Xeon).", "Of these, the runs added for the analysis of the shells (methods run: r²SCAN) used 34 vCPU-minutes.", "Of these, the runs added for the analysis of the band edges (methods run: r²SCAN) used 31 vCPU-minutes.", "A calculation may also rest on runs that weren't added for it."]}}